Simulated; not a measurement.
{"formula": "Ta2NiSi", "space_group": "Amm2", "property": "plasma frequency and Fermi velocity", "method": {"name": "r²SCAN", "program": "The DFT code and BoltzTraP2 26.3.1", "known_error": "In our tests on 28 metals, its plasma frequencies missed the measured ones by 13% in the median and were mostly too high, most of all in the magnets Fe and FeSn, at 1.7 and 2.6 times the measured."}, "notes": ["BoltzTraP2 interpolated the bands from 564 irreducible k-points. The sums over the Fermi surface are at 300 K, without spin–orbit coupling. The plasma frequency is Drude's, unscreened. All electrons are taken to have one mean free path λ, which isn't calculated. Correlations that make electrons heavier are left out."], "structure": {"cell": {"a": 3.585, "b": 3.418, "c": 9.61}, "sites": [["Ta", "2a", 0, 0, 0], ["Ta", "2b", 0.5, 0, 0.3115], ["Ni", "2a", 0, 0, 0.729], ["Si", "2b", 0.5, 0, 0.5878]], "relaxed_in": "r²SCAN", "starting_structure": "a calculated one from the Alexandria database"}, "values": {"plasma_frequency_eV": 3.87, "rms_fermi_velocity_1e5_m_per_s": 3.44, "resistivity_times_mean_free_path_1e-16_ohm_m2": 12.6, "lowest_plasma_frequency_eV": 3.35, "highest_plasma_frequency_eV": 4.34, "resistivity_times_mean_free_path_along_best_axis_1e-16_ohm_m2": 9.61, "resistivity_times_mean_free_path_along_worst_axis_1e-16_ohm_m2": 18.9}, "ground_state": {"method": "r²SCAN", "program": "dft", "energy_above_hull_meV_per_atom": 87, "magnetic_order": "none"}, "notes_on_the_results": {"notes": ["The plasma frequency is 4.34 eV along a, 3.84 along b and 3.35 along c, with a root mean square of 3.87. On their own k-mesh, these sums have 0.71 states per eV and atom at the Fermi level.", "The resistivity times λ is 9.61 × 10⁻¹⁶ Ω m² along a, 12.2 along b and 18.9 along c, with a harmonic mean of 12.6."]}, "run_times": {"this_property": ["r²SCAN single point with band energies, 3 runs (4 atoms, 756 k-points): from 21 s (bands at 216 k-points) to 36 s (bands at 564 k-points) on 4 vCPUs (Intel Xeon), summing to 83 s.", "BoltzTraP2, band interpolation and Boltzmann transport, 2 runs (4 atoms, 4 bands): 5 s (216 irreducible k-points) and 5 s (564 irreducible k-points) on 4 vCPUs (Intel Xeon).", "Together these used 6.2 vCPU-minutes."]}}